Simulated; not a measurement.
{"formula": "BaMo2O5(SeO3)2", "space_group": "Cmc2_1", "property": "large polarons", "method": {"name": "r²SCAN, by Fröhlich's model and Feynman's solution of it, from the band masses, the Born charges and the vibrations at Γ", "program": "dft", "known_error": "In our tests on six simple semiconductors and halides, the electrons' coupling lay within 20% of the value that follows from measurements in five (listed by Devreese, arXiv:cond-mat/0004497) and was half of it in CuCl (whose measured phonon we took from memory), and holes, edges of d or f bands and compounds of Pb, Bi or Po weren't tested."}, "notes": ["Spin–orbit coupling is left out. Where an edge is made of the levels of Se, other than s levels, it can change that carrier's mass severalfold, and the other values change with the mass.", "Masses are in electron masses, at the polar phonons' energy from each band edge, and α is the Fröhlich coupling. The model leaves out short-range forces, which can trap a carrier whatever its α.", "Here k is in the reciprocal vectors of the cell that is given.", "The remaining notes are on the crystal's structure and ground state.", "The gap in r²SCAN is typically 20 to 30% too narrow, by our tests."], "caution": "Some of these results are doubtful; see the notes after them.", "values": {"electron_frohlich_coupling": 5.85, "electron_polaron_binding_meV": null, "electron_polaron_mass_m_e": null, "hole_frohlich_coupling": 7.7, "hole_polaron_binding_meV": null, "hole_polaron_mass_m_e": null, "mean_longitudinal_polar_phonon_meV": 54}, "structure": {"cell": {"a": 15.847, "b": 7.99, "c": 7.847}, "sites": [["Ba", "4a", 0, 0.2281, 0], ["Mo", "8b", 0.1082, 0.2661, 0.4886], ["Se", "8b", 0.2087, 0.0849, 0.1384], ["O", "4a", 0, 0.184, 0.4106], ["O", "8b", 0.0897, 0.2422, 0.7026], ["O", "8b", 0.0915, 0.4757, 0.4582], ["O", "8b", 0.1409, 0.2263, 0.2258], ["O", "8b", 0.1424, 0.0066, 0.9886], ["O", "8b", 0.2354, 0.2784, 0.5095]], "relaxed_in": "r²SCAN", "starting_structure": "a calculated one from the Materials Project"}, "ground_state": {"method": "r²SCAN", "program": "dft", "energy_above_hull_meV_per_atom": 0, "magnetic_order": "none"}, "notes_on_the_results": {"notes": ["ε∞ is 3.73 and ε₀ is 14.1, and 1/ε∞ − 1/ε₀, as a mean over directions, is 0.195. The longitudinal polar modes that screen most lie between 16 and 115 meV. One mean stands for them only roughly.", "Electrons, at the zone-boundary point k = (1, 0, 0): the conductivity mass is 2.7, and α uses ⟨√m⟩² = 3.1. Summed over the polar modes, α is 5.85, and with a mean phonon of 52 meV the length √(ħ/2mω) is 4.9 Å. The polaron is bound by 340 meV, and its mass is 27. With the band's anisotropy, the coupling is taken to add to the polaron's mass as α = 6.52 would in a round band. By direction and band, the masses run from about 1.4 to 5.3 or more, so one mass stands for them only roughly. The polaron's binding and mass count as no value, since so strongly coupled a carrier may well trap itself and hop, which a large polaron's model doesn't describe.", "Holes, at Γ: the conductivity mass is 4.9, and α uses ⟨√m⟩² = 5.6. Summed over the polar modes, α is 7.70, and with a mean phonon of 55 meV the length √(ħ/2mω) is 3.5 Å. The polaron is bound by 506 meV, and its mass is 280. With the band's anisotropy, the coupling is taken to add to the polaron's mass as α = 8.88 would in a round band. By direction and band, the masses run from about 2.8 to 16 or more, so one mass stands for them only roughly. The polaron's binding and mass count as no value, since so strongly coupled a carrier may well trap itself and hop, which a large polaron's model doesn't describe."]}, "run_times": {"this_property": ["r²SCAN DFPT Γ-point phonons, permittivity and Born charges with their ground state (32 atoms, 36 k-points, further k-points of its own for the field's response): 2.8 min on 16 vCPUs (AMD EPYC).", "r²SCAN single point with band energies, 2 runs (32 atoms, 16 k-points, bands at 56 k-points): 30 to 43 s each on 16 vCPUs (AMD EPYC).", "Together these used 64 vCPU-minutes."]}}